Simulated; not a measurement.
{"material": "A free film of tetragonal (P4₂/nmc) ZrO2 with (101) faces, 6 layers of cations thick, at its crystal's own lattice, bare", "series": ["A free film of tetragonal (P4₂/nmc) ZrO2 with (101) faces, at its crystal's own lattice, bare. What changes is the thickness.", "A free film of a compound in the phase tetragonal (P4₂/nmc) with (101) faces, 6 layers of cations thick, at its crystal's own lattice, bare. What changes is the compound.", "A free film of ZrO2 with faces that come from the fluorite cube's {111}, 6 layers of cations thick, at its crystal's own lattice, bare. What changes is the phase and its face.", "A free film of tetragonal (P4₂/nmc) ZrO2 with (101) faces, 6 layers of cations thick, at its crystal's own lattice, with both faces ended alike. What changes is the ending.", "A free film of tetragonal (P4₂/nmc) ZrO2 with (101) faces, 6 layers of cations thick, at its crystal's own lattice, bare. What changes is the cell, in which a larger one allows more reconstructions."], "method": "Plane-wave PAW DFT in VASP 6.6.1, with static nuclei and a 600 eV cutoff, on a neutral periodic film of Zr24O48 with 14 Å of vacuum and a dipole correction. It was cut from the crystal's r²SCAN+rVV10 structure (indexed on a cell of 3.595, 3.595 and 5.204 Å at 90.0°, 90.0° and 90.0°), with a face of 7.189 × 7.275 Å at 60.4°. Energies are on a 1×2 k-mesh that is shifted off Γ. Levels are on a 2×2 one with Γ, which can miss a band's edge, and so are HSE06's energies, as differences from r²SCAN+rVV10's. One-shot HSE06 is HSE06's energy and levels on r²SCAN+rVV10's orbitals, without self-consistency. There is no vibrational energy, substrate or electrode. The learned potential PET-MAD, with an electrostatic term of ours, relaxed 260 arrangements of a face on 1 cut between the layers of cations, with the inside held, and then 18 whole films. It also relaxed 3 starts made from the forms that like films take at another thickness or strain, in a smaller cell or in a like compound. With steps from PET-MAD, r²SCAN+rVV10 relaxed 1 structure. No larger cell was searched, and no other phase unless this film or a like one fell into it. Every atom was free, with no symmetry. The other functionals' values are single points on that structure and on its crystal's. By our own marks, a film keeps its phase if at most a twentieth of its middle layers' bonds break, as few are new, and as vectors they lie within 0.3 Å of the crystal's on average, and keep 40% of the differences between their lengths. A bond that moves by over 1.2 Å counts as broken.", "known_errors": ["r²SCAN+rVV10's bare surface energies, as means over Wulff shapes, against 17 measured on oxides, nearly all by calorimetry on powders: 28% off on average (our mark is 25%), and 7 are too large in size; the changes between them are 79% off (mark 50%), and 37 of 49 go the right way. This missed our marks. The measurements disagree too: monoclinic ZrO2 has 3.45 J/m² by its heat of solution (Radha et al., 2009), and 1.93 by that of adsorbing water (Drazin and Castro, 2015).", "r²SCAN+rVV10's shifts of the outer atoms, against 18 from diffraction on TiO2, Al2O3, MgO and ZnO: 64% off on average (our mark is 40%), and 12 are too large in size; 16 of 18 have the right sign. This missed our marks.", "The crystals' ionisation energies in HSE06, one-shot or self-consistent, against 9 from photoemission on oxides and GaN: 7% off on average (our mark is 10%), and 3 are too large in size; the changes between them are 71% off (mark 50%), and 24 of 27 go the right way. This missed our marks.", "A search with twice the effort, from another seed, found a lower form, by over 0.02 J/m², in 0 of 40 bare films that keep their phase. The largest gain was 0.00 J/m², or 0% of their mean surface energy.", "The records give the forms so found, but a film with no such start may have missed as much.", "In PBEsol, Quantum ESPRESSO's energies for each area differ from VASP's by 1.1% on average, in 82 of our bare films.", "On average over the 319 of our bare ZrO2 films that had both, one-shot HSE06 differs from self-consistent HSE06 by 0.2% in the energy for each area, +0.05 eV (+0.6%) in the ionisation energy and +0.12 eV (+2.4%) in the gap."], "thickness_at_the_crystal's_density_nm": 1.77, "r²SCAN+rVV10_phase": "Of the 96 bonds that its middle has as cut, it has broken 0, and it has made 0 new. As vectors they lie 0.03 Å from the crystal's, and have 93% of the differences between their lengths. The coordination there is 6.8. So it keeps its phase.", "energies": {"about": "The film's energy over that of its crystal, for the area of its two faces, so it's their mean.", "surface_energy_J_per_m2": {"r²SCAN+rVV10": 1.463, "r²SCAN": 1.24, "PBEsol": 1.192, "LDA": 1.412, "one-shot HSE06": 1.162, "spread_as_percent_of_the_main_value": 21}, "the_compound's_usual_phase": "monoclinic (P2₁/c)", "the_film's_energy_over_that_phase's_crystal_meV_per_cation": {"r²SCAN+rVV10": 406.8, "r²SCAN": 373.1, "PBEsol": 360.6, "LDA": 388.7, "one-shot HSE06": 371.4}, "its_own_crystal's_part_of_that_meV_per_cation": {"r²SCAN+rVV10": 60.9, "r²SCAN": 79.8, "PBEsol": 78.7, "LDA": 54.7, "one-shot HSE06": 96.6}}, "r²SCAN+rVV10_stress": {"about": "The film's stress beyond its crystal's, as the mean of its two faces. It's positive where a face would shrink, and x is along the cell's first axis.", "surface_stress_N_per_m": {"xx": 5.35, "yy": 4.5, "xy": -0.07}}, "levels_eV": {"the_top's_vacuum_over_the_bottom's": {"r²SCAN+rVV10": 0.0, "r²SCAN": 0.0, "PBEsol": 0.0, "LDA": 0.0}, "about_the_edges": "Against the vacuum beside each face. The film's own edges are its last filled and first empty levels, wherever in the film they lie. The crystal's edges are those of the bulk, placed by the mean potential at the middle layers' cations, so they leave out surface states and confinement.", "the_film's_own_edges": {"r²SCAN+rVV10": {"top": {"ionisation_energy": 7.14, "electron_affinity": 2.93}, "bottom": {"ionisation_energy": 7.14, "electron_affinity": 2.93}, "gap": 4.21}, "one-shot HSE06": {"top": {"ionisation_energy": 7.88, "electron_affinity": 2.45}, "bottom": {"ionisation_energy": 7.88, "electron_affinity": 2.45}, "gap": 5.44}}, "the_crystal's_edges": {"r²SCAN+rVV10": {"top": {"ionisation_energy": 7.57, "electron_affinity": 2.98}, "bottom": {"ionisation_energy": 7.57, "electron_affinity": 2.98}, "gap": 4.59}, "one-shot HSE06": {"top": {"ionisation_energy": 8.29, "electron_affinity": 2.49}, "bottom": {"ionisation_energy": 8.29, "electron_affinity": 2.5}, "gap": 5.79}}}, "r²SCAN+rVV10_structure": {"about": "Coordinations are Hoppe's effective ones, with their weighted bond lengths. An anion's charge is Bader's, with its hydrogens'. A face's anions are those down to 1.2 Å under its outer layer of cations.", "space_group_within_0.05_A": "P2_1", "its_cut_leaves_two_like_faces": true, "the_crystal": {"coordination": 6.7, "bond_A": 2.156, "bader_charge_e": 2.69, "anions": ["8 O on 4 cations at 2.23 Å, -1.34 e"]}, "layers_of_cations_from_the_top": {"coordination": [6.0, 6.9, 6.8, 6.8, 6.9, 6.0], "bond_A": [2.161, 2.162, 2.161, 2.161, 2.162, 2.161], "bader_charge_e": [2.67, 2.69, 2.69, 2.69, 2.69, 2.67]}, "spacings_between_them_A": [2.906, 2.949, 2.951, 2.95, 2.906], "their_changes_from_the_crystal's_percent": [-1.8, -0.3, -0.2, -0.3, -1.7], "each_face's_anions_and_any_foreign_ones_inside": {"top": ["4 O on 3 cations at 2.24 Å, -1.34 e", "4 O on 4 cations at 2.21 Å, -1.34 e"], "bottom": ["4 O on 3 cations at 2.24 Å, -1.34 e", "4 O on 4 cations at 2.21 Å, -1.34 e"]}, "cell_A": [[7.189, 0.0, 0.0], [3.595, 6.325, 0.0], [0.0, 0.0, 30.4]], "fractional_positions": {"O": "0.6048 0.2898 0.7701; 0.1048 0.2898 0.7701; 0.6331 0.7370 0.7635; 0.1330 0.7370 0.7635; 0.7712 0.9621 0.7206; 0.2712 0.9621 0.7206; 0.8012 0.3994 0.7124; 0.3012 0.3994 0.7124; 0.9402 0.6216 0.6745; 0.4402 0.6216 0.6745; 0.9711 0.0620 0.6662; 0.4711 0.0620 0.6662; 0.1082 0.2874 0.6257; 0.6082 0.2874 0.6257; 0.1384 0.7260 0.6169; 0.6384 0.7260 0.6169; 0.7759 0.9512 0.5777; 0.2759 0.9512 0.5777; 0.8087 0.3868 0.5680; 0.3087 0.3868 0.5680; 0.9447 0.6151 0.5290; 0.4447 0.6151 0.5290; 0.4773 0.0488 0.5195; 0.9773 0.0488 0.5195; 0.6135 0.2765 0.4806; 0.1134 0.2765 0.4806; 0.6472 0.7102 0.4712; 0.1472 0.7102 0.4712; 0.2831 0.9385 0.4321; 0.7831 0.9385 0.4321; 0.3146 0.3741 0.4224; 0.8146 0.3741 0.4224; 0.9517 0.5995 0.3833; 0.4516 0.5995 0.3832; 0.9834 0.0379 0.3745; 0.4834 0.0381 0.3744; 0.1215 0.2634 0.3340; 0.6215 0.2636 0.3340; 0.6493 0.7038 0.3257; 0.1489 0.7038 0.3256; 0.2873 0.9261 0.2878; 0.7868 0.9264 0.2877; 0.3220 0.3631 0.2795; 0.8220 0.3634 0.2795; 0.4582 0.5881 0.2367; 0.9582 0.5885 0.2366; 0.9806 0.0356 0.2300; 0.4799 0.0354 0.2299", "Zr": "0.9573 0.5872 0.7432; 0.4573 0.5872 0.7432; 0.4518 0.1029 0.7392; 0.9518 0.1028 0.7392; 0.7920 0.9200 0.6466; 0.2920 0.9200 0.6466; 0.7886 0.4267 0.6446; 0.2886 0.4267 0.6446; 0.6283 0.2479 0.5490; 0.1283 0.2479 0.5490; 0.1265 0.7516 0.5482; 0.6265 0.7516 0.5482; 0.9656 0.5736 0.4519; 0.4656 0.5736 0.4519; 0.4638 0.0774 0.4512; 0.9637 0.0773 0.4512; 0.3029 0.8989 0.3555; 0.8028 0.8989 0.3554; 0.8006 0.4054 0.3536; 0.3005 0.4054 0.3535; 0.6443 0.2234 0.2609; 0.1447 0.2225 0.2608; 0.6325 0.7384 0.2570; 0.1324 0.7383 0.2570"}}, "run_times": ["a crystal's r²SCAN+rVV10 relaxation in VASP, with steps from PET-MAD, 2 runs (12 atoms): 274 to 305 s each on 16 vCPUs (AMD EPYC).", "a search of the faces with the learned potential PET-MAD, 2 runs (72 atoms): 197 to 273 s each on 16 vCPUs (Intel Xeon).", "a film's r²SCAN+rVV10 relaxation in VASP, with steps from PET-MAD (72 atoms): 2,153 s on 16 vCPUs (AMD EPYC).", "relaxations with the learned potential PET-MAD (72 atoms): 55 s on 8 vCPUs (AMD EPYC).", "a film's single points in VASP, in r²SCAN+rVV10, r²SCAN, PBEsol and the LDA, with Bader's charges by critic2 (72 atoms): 1,845 s on 16 vCPUs (AMD EPYC).", "a film's one-shot HSE06 single point in VASP, after one in r²SCAN+rVV10 (72 atoms): 1,094 s on 32 vCPUs (AMD EPYC).", "a crystal's single points in VASP, in r²SCAN+rVV10, r²SCAN, PBEsol and the LDA, with Bader's charges by critic2 (12 atoms): 263 s on 8 vCPUs (AMD EPYC).", "a crystal's one-shot HSE06 single point in VASP, after one in r²SCAN+rVV10, 3 runs (12 atoms): 183 to 312 s each on 8 vCPUs (AMD EPYC).", "a crystal's single points in VASP, in r²SCAN+rVV10, r²SCAN, PBEsol and the LDA, with Bader's charges by critic2, 2 runs (12 atoms): 155 to 179 s each on 16 vCPUs (AMD EPYC)."]}